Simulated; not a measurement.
{"formula": "CaNi2O4", "space_group": "C2/c", "property": "altermagnetism and spin splitting", "method": {"name": "r²SCAN+U (U = 2.4 eV on Ni)", "program": "dft", "known_error": "Its classing of a given order agreed with a second analysis for all 137 antiferromagnets in our tests, and r²SCAN overstated the largest splitting by 40% in the one metal that we set against photoemission (Yang et al., arXiv:2405.12575)."}, "notes": ["The remaining notes are on the crystal's structure and ground state.", "In our tests on oxides, the gap in r²SCAN with a U missed measured ones by 0.5 eV on average, and was about as often too wide as too narrow.", "r²SCAN+U can choose the wrong magnetic order, or give one to a crystal that really has none."], "caution": "The crystal's structure or ground state is in some doubt; see the notes after the results.", "structure": {"cell": {"a": 7.713, "b": 8.817, "c": 5.886, "beta": 129.21}, "sites": [["Ca", "4e", 0, 0.3872, 0.25], ["Ni", "4a", 0, 0, 0], ["Ni", "4c", 0.25, 0.25, 0], ["O", "8f", 0.0158, 0.2125, 0.0001], ["O", "8f", 0.2338, 0.0368, 0.9062]], "relaxed_in": "r²SCAN+U (U = 2.4 eV on Ni)", "starting_structure": "a calculated one from the Materials Project"}, "values": {"is_altermagnet": true, "largest_spin_moment_within_a_sphere_μB": 1.0, "wave_type": "d", "mean_splitting_in_the_top_1_eV_of_filled_states_eV": 0.071, "mean_splitting_in_the_bottom_1_eV_of_empty_states_eV": 0.086, "largest_splitting_in_those_filled_states_eV": 0.393, "is_clearly_below_other_sorts_of_order": true, "best_other_order_less_best_altermagnet_meV_per_magnetic_atom": 1.4}, "ground_state": {"method": "r²SCAN+U", "program": "dft", "energy_above_hull_meV_per_atom": 83, "magnetic_order": "antiferromagnetic"}, "notes_on_the_results": {"notes": ["In the calculated order, spins are opposed in all of the Ni1–Ni2 pairs at 2.93 Å and in all of the Ni1–Ni1 pairs at 2.94 Å. An element's sites are numbered as they come in the structure. The real crystal's pattern can be another.", "It is an altermagnet, of d-wave type. No translation or inversion takes one spin's atoms to the other's, but a twofold rotation does. So the two spins' bands are split, with a sign that changes across two surfaces through Γ. Of the orders that were searched, the best that isn't an altermagnet lies 1.7 meV per Ni higher. An order that alternates from cell to cell is no altermagnet. For each of the 5 distinct ways to double the cell, the one that is most like this order was also run, with no atom moved from this order's own relaxed structure. The lowest of those, which alternates across the (110) planes, lies 1.4 meV per Ni higher. The energy that is given for the best other order counts the lowest of the doubled cells too.", "The splittings leave out spin–orbit coupling, and are between each band and the same band of the other spin at its k-point. A mean splitting is over a mesh of 1,009 k-points that is skewed to keep off the planes where symmetry allows no splitting. The largest splitting found in the top 1 eV of the filled states is 0.39 eV, between −0.79 and −0.40 eV from the valence top, at the zone-boundary point k = (0.5, 0.5, −0.5). Bands are paired in order of energy, which understates a splitting where they cross. Here k is in the reciprocal axes of the conventional cell.", "The remaining notes are on the crystal's structure and ground state.", "The crystal's relaxation began in space group P-1 with 14 atoms in the primitive cell, and ended within 0.03 Å of the higher symmetry of space group C2/c.", "Another structure of this formula, one from the Materials Project in space group Pnma, lies 74 meV per atom below the crystal."]}, "run_times": {"this_property": ["r²SCAN+U single point with band energies (14 atoms, 294 k-points, bands at 504 k-points, spin-polarised): 40 s on 16 vCPUs (AMD EPYC).", "r²SCAN+U single point, 6 runs (spin-polarised): from 14 s (14 atoms, 192 k-points) to 82 s (28 atoms, 96 k-points) on 16 vCPUs, summing to 5.3 min.", "Together these used 96 vCPU-minutes."]}}